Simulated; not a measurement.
{"material": "W₅Si₃ on AlGaN₂(10-10)", "family": "contacts to nitride semiconductors", "design": {"semiconductor": "AlGaN2", "face": "(10-10)", "contact": "W5Si3"}, "name": "W₅Si₃ on AlGaN₂(10-10)", "semiconductor": "AlGaN2", "semiconductor_face": "(10-10)", "contact": "W5Si3", "contact_structure": "W₅Si₃ type", "contact_space_group": "I4/mcm", "spin": "none, so any magnetic order is left out", "terminating_element": null, "segregated_element": null, "method": "Periodic cells of alternating semiconductor and contact, each with two interfaces and its own orientation of the contact, which takes the strain. The learned potential PET-MAD chose each cell's endings and arrangement. Our DFT code then relaxed all but the semiconductor's middle in r²SCAN (PAW, 480 eV). A barrier joins r²SCAN's Fermi level to the bulk's HSE06 band edges through the electrostatic potential in that middle, with spin–orbit coupling in the valence edge. It is the named face's, and the interface energy is the mean of that face's and the opposite one's. The interface energy is against the bulk semiconductor and the strained contact, whose strain energy is the learned potential's, at the chemical potentials given, which are in the middle of any range that is left free, and against the pure element for any added atoms. That with no reservoir has each cell at the potentials that favour it least, of those that the two crystals allow with the difference between the two mixed elements held as given. A relaxation has settled once its forces are under 0.12 eV/Å and the next step promises under 0.03 eV, or once they are under 0.35 eV/Å and two steps have gained under 0.03 eV.", "check_against_measurements": {"summary": "This method failed its comparison with measurements on such contacts. Against published electron barriers of 13 contacts on GaN and AlN, it was 1.16 eV off (root mean square), though studies of n-type and p-type layers differ by more than that among themselves. Within one study, the difference between two contacts was 1.00 eV off, which is worse than the 0.42 eV of predicting none. AlGaN₂, BN, most compounds and interface energies are unchecked. That comparison came before the search was made to favour stoichiometric faces, and a rerun of most of its cases was still worse than predicting none. The calculated gaps of GaN and AlN are 3.15 and 5.61 eV, against a measured 3.43 (Liu et al., MRS Proceedings) and 6.02 (Physical Review B 82, 075208, 2010). So these values are this method's, and aren't known to be a real contact's.", "properties": {}}, "notes": ["with one cell, the barrier is that of the arrangement found, and another search could give a different one", "this face is nonpolar, but the ordered crystal's two sides differ, so the barrier is one side's, and is rough, as the potential's slope in the semiconductor's middle is followed in a straight line to the face", "every interface is clean and at 0 K; the search lets the outer 3 to 4 Å of each crystal mix, which for a reactive metal can take up most or all of the contact, as that may be only 11 Å thick", "the search is short and can miss the lowest arrangement, and the barriers have no image lowering or band bending", "the k-mesh is shifted to leave out the zone's centre, so states at a band's very edge aren't sampled; a negative barrier means that the Fermi level lies in the band, and its size is rough", "VASP supplied the band edges' small steps from the k-mesh to the true extrema, and the spin–orbit shift", "the two mixed elements' chemical potentials differ as the energies of formation of AlN and GaN do, or as nearly as the contact allows", "in choosing the cells, any more or less N than a stoichiometric face has was priced at whichever end of the semiconductor's range of chemical potentials favours it least", "AlGaN₂ is an ordered crystal, which stands for the alloy with equal parts"], "electron_barrier_eV": 1.31, "hole_barrier_eV": 2.87, "hse06_band_gap_eV": 4.18, "interface_energy_J_per_m2": 1.95, "interface_energy_with_no_reservoir_J_per_m2": 2.16, "values_are": "means over the cells", "cells_without_a_result": 0, "barrier_standard_error_eV": 0.27, "barrier_standard_error_is": "from the 0.27 eV by which such a contact's cells usually scatter", "chemical_potentials_against_the_elements_eV": {"Al": -2.6, "Ga": -0.65, "N": -0.65, "W": -0.13, "Si": -0.21}, "cells": [{"contact_face": "(100)", "contact_strains_percent": [3.2, -1.9], "area_angstrom2": 48.1, "formula": "Al24Ga26N51Si18W25", "electron_barrier_eV": 1.31, "hole_barrier_eV": 2.87, "interface_energy_J_per_m2": 1.95, "rough_electron_barrier_at_the_opposite_face_eV": 1.67, "k_mesh": [6, 4, 1], "largest_force_eV_per_angstrom": 0.165, "relaxation_settled": true, "thickest_mixed_layer_angstrom": 0.3, "contact_atoms": 43, "contact_atoms_over_3.6_angstrom_from_the_semiconductors": 27, "structure_from_the_learned_potential": {"lattice_angstrom": [[0.0, 5.098, 0.0], [-9.436, 0.0, 0.0], [-0.957, -1.54, 36.523]], "species": ["W", "W", "Si", "Si", "W", "W", "W", "Si", "Si", "W", "W", "N", "Ga", "N", "N", "Ga", "Ga", "Al", "N", "Al", "Al", "N", "N", "N", "N", "Ga", "N", "Ga", "Ga", "Al", "N", "Al", "N", "Al", "N", "Ga", "N", "Ga", "N", "Ga", "N", "Al", "N", "Al", "N", "Al", "N", "Ga", "N", "Ga", "N", "Ga", "N", "Al", "N", "Al", "N", "Al", "N", "Ga", "N", "Ga", "N", "Ga", "N", "Al", "N", "Al", "N", "Al", "N", "Ga", "N", "Ga", "N", "Ga", "N", "Al", "N", "Al", "N", "Al", "N", "Ga", "N", "Ga", "N", "Ga", "N", "Al", "Al", "Al", "N", "N", "N", "N", "Ga", "N", "Ga", "Ga", "N", "Al", "N", "Al", "Al", "N", "N", "N", "N", "Si", "N", "Ga", "Ga", "Si", "Si", "Si", "W", "W", "Si", "W", "W", "Si", "W", "W", "Si", "Si", "W", "W", "W", "W", "Si", "Si", "W", "W", "Si", "Si", "W", "W", "W", "W", "Si", "Si", "W", "W"], "cartesian_positions_angstrom": [[-0.481, 1.98, -14.249], [-1.793, 4.629, -14.258], [-4.238, 4.837, -13.799], [-7.501, 1.818, -13.723], [-3.253, 2.131, -12.997], [-8.286, 4.627, -12.625], [-5.792, 3.256, -12.548], [-0.928, 3.338, -12.179], [-0.971, 0.7, -11.966], [-5.934, 0.717, -11.806], [-3.272, 4.628, -11.588], [-7.664, 0.647, -10.669], [-7.72, 2.677, -10.676], [-1.711, 0.64, -10.361], [-4.62, 0.564, -10.299], [-4.637, 2.591, -10.327], [-2.04, 2.56, -10.226], [-7.837, 5.123, -8.795], [-7.86, 3.216, -8.796], [-1.561, 5.103, -8.59], [-4.707, 5.087, -8.537], [-1.593, 3.224, -8.532], [-4.731, 3.2, -8.522], [-9.388, 0.58, -7.792], [-6.324, 0.576, -7.752], [-9.395, 2.544, -7.772], [-3.128, 0.58, -7.669], [-6.345, 2.536, -7.73], [-3.162, 2.529, -7.606], [-6.305, 0.01, -5.908], [-6.304, 3.21, -5.925], [-3.14, 0.008, -5.858], [-3.148, 3.225, -5.854], [-9.42, 0.012, -5.926], [-9.426, 3.206, -5.949], [-7.864, 2.55, -4.994], [-7.864, 0.584, -4.994], [-4.718, 2.55, -4.994], [-4.718, 0.584, -4.994], [-1.573, 2.55, -4.994], [-1.573, 0.584, -4.994], [-4.718, 0.012, -3.178], [-4.718, 3.217, -3.178], [-1.573, 0.012, -3.178], [-1.573, 3.217, -3.178], [-7.864, 0.012, -3.178], [-7.864, 3.217, -3.178], [-6.291, 2.55, -2.27], [-6.291, 0.584, -2.27], [-3.145, 2.55, -2.27], [-3.145, 0.584, -2.27], [-9.436, 2.55, -2.27], [-9.436, 0.584, -2.27], [-3.145, 0.012, -0.454], [-3.145, 3.217, -0.454], [-9.436, 0.012, -0.454], [-9.436, 3.217, -0.454], [-6.291, 0.012, -0.454], [-6.291, 3.217, -0.454], [-4.718, 2.55, 0.454], [-4.718, 0.584, 0.454], [-1.573, 2.55, 0.454], [-1.573, 0.584, 0.454], [-7.864, 2.55, 0.454], [-7.864, 0.584, 0.454], [-1.573, 0.012, 2.27], [-1.573, 3.217, 2.27], [-7.864, 0.012, 2.27], [-7.864, 3.217, 2.27], [-4.718, 0.012, 2.27], [-4.718, 3.217, 2.27], [-3.145, 2.55, 3.178], [-3.145, 0.584, 3.178], [-9.436, 2.55, 3.178], [-9.436, 0.584, 3.178], [-6.291, 2.55, 3.178], [-6.291, 0.584, 3.178], [-9.436, 0.012, 4.994], [-9.436, 3.217, 4.994], [-6.291, 0.012, 4.994], [-6.291, 3.217, 4.994], [-3.145, 0.012, 4.994], [-3.145, 3.217, 4.994], [-1.576, 2.551, 5.887], [-1.576, 0.589, 5.897], [-7.858, 2.55, 5.887], [-7.858, 0.589, 5.902], [-4.719, 2.554, 5.903], [-4.722, 0.586, 5.92], [-1.577, 5.109, 7.688], [-7.847, 5.11, 7.697], [-4.728, 5.108, 7.722], [-7.844, 3.218, 7.718], [-1.588, 3.217, 7.723], [-4.722, 3.21, 7.754], [-9.431, 0.599, 8.563], [-9.43, 2.552, 8.58], [-3.143, 0.576, 8.622], [-3.14, 2.543, 8.63], [-6.303, 2.546, 8.644], [-6.299, 0.575, 8.673], [-9.415, 5.119, 10.323], [-9.423, 3.245, 10.361], [-3.19, 5.136, 10.418], [-6.261, 5.142, 10.505], [-6.209, 3.205, 10.542], [-3.23, 3.204, 10.548], [-1.547, 0.64, 11.22], [-4.689, 0.778, 11.267], [-4.714, 2.518, 11.254], [-7.908, 0.638, 11.31], [-1.46, 2.658, 11.509], [-7.951, 2.661, 11.549], [-1.632, 5.057, 12.815], [-8.138, 0.277, 13.046], [-5.09, 3.156, 13.392], [-0.019, 3.316, 13.917], [-4.086, 0.462, 13.953], [-2.033, 1.831, 14.568], [-6.823, 1.783, 14.799], [-6.756, 4.343, 14.858], [-2.128, 4.29, 14.926], [-9.39, 0.589, 15.466], [-4.131, 2.98, 15.624], [-5.146, 0.533, 16.318], [-8.399, 3.064, 16.335], [-1.36, 3.011, 16.944], [-2.738, 0.59, 16.917], [-7.461, 0.523, 17.414], [-6.076, 3.044, 17.439], [-0.461, 0.494, 17.949], [-3.615, 3.064, 18.03], [-8.884, 3.061, 18.835], [-4.666, 0.504, 18.816], [-6.777, 4.331, 19.523], [-6.778, 1.779, 19.565], [-2.023, 4.336, 19.588], [-2.012, 1.789, 19.627], [-4.655, 3.06, 20.291], [-8.888, 0.499, 20.291], [-3.649, 0.535, 21.13], [-0.436, 3.043, 21.281], [-6.092, 0.455, 21.674], [-7.429, 3.104, 21.645]]}, "structure_relaxed_in_r2scan": {"lattice_angstrom": [[0.0, 5.098, 0.0], [-9.436, 0.0, 0.0], [-1.022, -1.556, 36.469]], "species": ["W", "W", "Si", "Si", "W", "W", "W", "Si", "Si", "W", "W", "N", "Ga", "N", "N", "Ga", "Ga", "Al", "N", "Al", "Al", "N", "N", "N", "N", "Ga", "N", "Ga", "Ga", "Al", "N", "Al", "N", "Al", "N", "Ga", "N", "Ga", "N", "Ga", "N", "Al", "N", "Al", "N", "Al", "N", "Ga", "N", "Ga", "N", "Ga", "N", "Al", "N", "Al", "N", "Al", "N", "Ga", "N", "Ga", "N", "Ga", "N", "Al", "N", "Al", "N", "Al", "N", "Ga", "N", "Ga", "N", "Ga", "N", "Al", "N", "Al", "N", "Al", "N", "Ga", "N", "Ga", "N", "Ga", "N", "Al", "Al", "Al", "N", "N", "N", "N", "Ga", "N", "Ga", "Ga", "N", "Al", "N", "Al", "Al", "N", "N", "N", "N", "Si", "N", "Ga", "Ga", "Si", "Si", "Si", "W", "W", "Si", "W", "W", "Si", "W", "W", "Si", "Si", "W", "W", "W", "W", "Si", "Si", "W", "W", "Si", "Si", "W", "W", "W", "W", "Si", "Si", "W", "W"], "cartesian_positions_angstrom": [[-0.484, 2.007, -14.219], [-1.79, 4.588, -14.215], [-4.26, 4.923, -13.791], [-7.512, 1.906, -13.679], [-3.234, 2.214, -12.854], [-8.242, 4.668, -12.54], [-5.786, 3.294, -12.516], [-0.854, 3.338, -12.122], [-0.997, 0.707, -11.974], [-5.904, 0.779, -11.859], [-3.299, 4.747, -11.604], [-7.664, 0.666, -10.661], [-7.708, 2.67, -10.679], [-1.693, 0.618, -10.345], [-4.685, 0.568, -10.274], [-4.623, 2.603, -10.318], [-2.055, 2.55, -10.249], [-7.829, 5.134, -8.807], [-7.852, 3.225, -8.78], [-1.566, 5.095, -8.592], [-4.719, 5.094, -8.526], [-1.6, 3.217, -8.532], [-4.726, 3.214, -8.497], [-9.388, 0.583, -7.783], [-6.329, 0.591, -7.727], [-9.394, 2.544, -7.789], [-3.13, 0.584, -7.661], [-6.345, 2.547, -7.733], [-3.161, 2.53, -7.614], [-6.308, 0.011, -5.912], [-6.303, 3.212, -5.908], [-3.141, 0.008, -5.868], [-3.146, 3.224, -5.842], [-9.419, 0.01, -5.939], [-9.427, 3.204, -5.941], [-7.864, 2.55, -4.994], [-7.864, 0.584, -4.994], [-4.718, 2.55, -4.994], [-4.718, 0.584, -4.994], [-1.573, 2.55, -4.994], [-1.573, 0.584, -4.994], [-4.718, 0.012, -3.178], [-4.718, 3.217, -3.178], [-1.573, 0.012, -3.178], [-1.573, 3.217, -3.178], [-7.864, 0.012, -3.178], [-7.864, 3.217, -3.178], [-6.291, 2.55, -2.27], [-6.291, 0.584, -2.27], [-3.145, 2.55, -2.27], [-3.145, 0.584, -2.27], [-9.436, 2.55, -2.27], [-9.436, 0.584, -2.27], [-3.145, 0.012, -0.454], [-3.145, 3.217, -0.454], [-9.436, 0.012, -0.454], [-9.436, 3.217, -0.454], [-6.291, 0.012, -0.454], [-6.291, 3.217, -0.454], [-4.718, 2.55, 0.454], [-4.718, 0.584, 0.454], [-1.573, 2.55, 0.454], [-1.573, 0.584, 0.454], [-7.864, 2.55, 0.454], [-7.864, 0.584, 0.454], [-1.573, 0.012, 2.27], [-1.573, 3.217, 2.27], [-7.864, 0.012, 2.27], [-7.864, 3.217, 2.27], [-4.718, 0.012, 2.27], [-4.718, 3.217, 2.27], [-3.145, 2.55, 3.178], [-3.145, 0.584, 3.178], [-9.436, 2.55, 3.178], [-9.436, 0.584, 3.178], [-6.291, 2.55, 3.178], [-6.291, 0.584, 3.178], [-9.436, 0.012, 4.994], [-9.436, 3.217, 4.994], [-6.291, 0.012, 4.994], [-6.291, 3.217, 4.994], [-3.145, 0.012, 4.994], [-3.145, 3.217, 4.994], [-1.579, 2.55, 5.897], [-1.575, 0.59, 5.891], [-7.856, 2.549, 5.892], [-7.856, 0.59, 5.89], [-4.716, 2.555, 5.919], [-4.717, 0.586, 5.917], [-1.57, 5.11, 7.698], [-7.833, 5.109, 7.697], [-4.705, 5.111, 7.739], [-7.826, 3.218, 7.702], [-1.587, 3.217, 7.715], [-4.703, 3.21, 7.755], [-9.418, 0.602, 8.544], [-9.419, 2.552, 8.571], [-3.119, 0.584, 8.645], [-3.125, 2.55, 8.671], [-6.291, 2.549, 8.659], [-6.283, 0.582, 8.653], [-9.392, 5.116, 10.315], [-9.406, 3.249, 10.32], [-3.149, 5.146, 10.479], [-6.228, 5.144, 10.498], [-6.19, 3.209, 10.522], [-3.213, 3.218, 10.565], [-1.513, 0.64, 11.252], [-4.668, 0.801, 11.264], [-4.708, 2.542, 11.28], [-7.863, 0.625, 11.275], [-1.427, 2.689, 11.525], [-7.963, 2.66, 11.562], [-1.174, 5.307, 12.92], [-8.136, 0.261, 13.009], [-5.19, 3.166, 13.396], [-0.05, 3.179, 13.797], [-4.35, 0.531, 14.094], [-2.158, 1.821, 14.556], [-6.903, 1.819, 14.802], [-6.854, 4.358, 14.869], [-2.243, 4.288, 14.703], [-9.494, 0.548, 15.468], [-4.228, 3.029, 15.612], [-5.285, 0.58, 16.406], [-8.532, 3.059, 16.318], [-1.476, 3.033, 16.858], [-2.834, 0.541, 16.833], [-7.586, 0.501, 17.431], [-6.204, 3.027, 17.433], [-0.587, 0.503, 17.93], [-3.71, 3.026, 17.999], [-9.005, 3.048, 18.846], [-4.74, 0.503, 18.844], [-6.878, 4.327, 19.514], [-6.881, 1.786, 19.565], [-2.142, 4.322, 19.558], [-2.126, 1.772, 19.611], [-4.747, 3.065, 20.266], [-9.004, 0.499, 20.269], [-3.752, 0.499, 21.171], [-0.532, 3.104, 21.26], [-6.219, 0.462, 21.633], [-7.535, 3.121, 21.632]]}}], "notes_on_the_results": {"notes": ["the search could add or remove atoms at the chemical potentials given, as if from a reservoir, and the interface energy includes what that gained; had the two crystals been their only source, with pure elements left over or the alloy's proportions shifted, the same cells would give 2.16 J/m², or less if those elements reacted in turn"]}, "run_times": ["structure search with the learned potential PET-MAD (144 atoms): 867 s on 16 vCPUs (AMD EPYC).", "r²SCAN relaxation in our DFT code (144 atoms): 454 s on 16 vCPUs (Intel Xeon).", "r²SCAN single point in our DFT code (144 atoms): 1,147 s on 16 vCPUs (Intel Xeon)."]}